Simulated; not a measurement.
{"series": "A film of a wurtzite-type crystal (0001), 8 cation planes thick, at the polar bulk's lattice, between Pt(111) electrodes, with 1/3 N removed and 1/3 O added for each outermost cation at the top face", "what_changes": "the film", "about": "These values are gathered from the members' own records, and the series may have further members that aren't given here. A pair of members is compared in the methods that have both. The methods disagree on it if two put it in opposite orders, each by more than any stated margin, and it's otherwise too close to tell if one is within that margin. Signs are counted likewise. A percentage is null where the mean size is within the margin. Agreement between methods doesn't show that they're right.", "quantities": [{"quantity": "the electron barrier at the top electrode, with the polarisation pointing towards it, with HSE06's band edges, in eV", "methods_and_checks": ["Each is a shorted, periodic stack at 0 K, relaxed in r²SCAN+rVV10 in VASP from one domain, with interfaces that the learned potential PET-MAD proposed. The other methods are single points on that structure. The electrodes are strained onto the film, by amounts and in cells that can differ between members. An alloy is one ordered arrangement. A stack with an electrode of pure Fe, Co or Ni has collinear spin, and any other has no spin, even if it's magnetic. A barrier is the distance from the Fermi level to the film's band edge, extrapolated to its outermost cations along the straight line of the electrostatic potential at its middle's atoms, whose slope is the field. In a polar (001) fluorite that line is fitted with a tail from each face, which falls to 31% a plane, so its field is the one that the middle would have without the faces' distortions. The values with HSE06's edges are r²SCAN+rVV10's, moved by HSE06's shift of the edge in the film's bulk, so for one bulk their changes are r²SCAN+rVV10's own. These ideal interfaces miss our marks against measured ones, which are rough, oxidised and full of defects. Our 52 barriers with HSE06's edges are a mean of 0.6 eV (28%) off, counting three that we couldn't calculate as wholly wrong, and their changes between electrodes 0.47 eV (94%), with 71% of signs right. In GaN the Fermi level always came out too near the valence band, by up to 1.2 eV. In our own tests, HSE06 in the whole stack differed from its edges alone by a mean of 0.15 eV, and by up to 0.7 (25%). An electrode twice as thick moved two stacks' barriers by up to 0.07 eV (3%), and Quantum ESPRESSO matched VASP's PBEsol barriers to a mean of 0.01 eV (under 1%). Faces of nearly the same energy can have very different barriers, and the search can miss a lower one. Between HfO₂, Hf₀.₅Zr₀.₅O₂ and ZrO₂ on one electrode, beyond the usual shift between those films, 30% of the barriers differed by over 0.25 eV (14% of their mean), and the worst by 2.5 eV, which can reverse the change on switching. So such a difference may come from the face that was found, and not from the film or electrode."], "members": [{"member": "AlN", "note": "Its cell has 25 Å², with an electrode strained by up to 3%. It has doubts on a distorted electrode and the k-mesh.", "HSE06's edges on r²SCAN+rVV10's line-up": 2.76}, {"member": "Al₀.₆₇Sc₀.₃₃N", "note": "Its cell has 28 Å², with an electrode strained by up to 2%. It has doubts on the k-mesh.", "HSE06's edges on r²SCAN+rVV10's line-up": 1.81}]}, {"quantity": "the electron barrier at the top electrode, with the polarisation pointing towards it, in eV", "methods_and_checks": ["Each is a shorted, periodic stack at 0 K, relaxed in r²SCAN+rVV10 in VASP from one domain, with interfaces that the learned potential PET-MAD proposed. The other methods are single points on that structure. The electrodes are strained onto the film, by amounts and in cells that can differ between members. An alloy is one ordered arrangement. A stack with an electrode of pure Fe, Co or Ni has collinear spin, and any other has no spin, even if it's magnetic. A barrier is the distance from the Fermi level to the film's band edge, extrapolated to its outermost cations along the straight line of the electrostatic potential at its middle's atoms, whose slope is the field. In a polar (001) fluorite that line is fitted with a tail from each face, which falls to 31% a plane, so its field is the one that the middle would have without the faces' distortions. These ideal interfaces miss our marks against measured ones, which are rough, oxidised and full of defects. Our 52 barriers with HSE06's edges are a mean of 0.6 eV (28%) off, counting three that we couldn't calculate as wholly wrong, and their changes between electrodes 0.47 eV (94%), with 71% of signs right. In GaN the Fermi level always came out too near the valence band, by up to 1.2 eV. In our own tests, HSE06 in the whole stack differed from its edges alone by a mean of 0.15 eV, and by up to 0.7 (25%). An electrode twice as thick moved two stacks' barriers by up to 0.07 eV (3%), and Quantum ESPRESSO matched VASP's PBEsol barriers to a mean of 0.01 eV (under 1%). Faces of nearly the same energy can have very different barriers, and the search can miss a lower one. Between HfO₂, Hf₀.₅Zr₀.₅O₂ and ZrO₂ on one electrode, beyond the usual shift between those films, 30% of the barriers differed by over 0.25 eV (14% of their mean), and the worst by 2.5 eV, which can reverse the change on switching. So such a difference may come from the face that was found, and not from the film or electrode."], "members": [{"member": "AlN", "note": "Its cell has 25 Å², with an electrode strained by up to 3%. It has doubts on a distorted electrode and the k-mesh.", "r²SCAN+rVV10": 2.67, "PBEsol": 2.24, "LDA": 2.31, "RPBE": 2.29, "TASK": 3.5}, {"member": "Al₀.₆₇Sc₀.₃₃N", "note": "Its cell has 28 Å², with an electrode strained by up to 2%. It has doubts on the k-mesh.", "r²SCAN+rVV10": 1.47, "PBEsol": 1.2, "LDA": 1.14, "RPBE": 1.29, "TASK": 1.89}], "agreement": {"margin": 0.05, "all methods": {"on_each_member's_sign": {"agree": 2, "disagree": 0}, "on_each_pair's_order": {"agree": 1, "disagree": 0}}, "PBEsol against r²SCAN+rVV10": {"on_each_member's_sign": {"agree": 2, "disagree": 0}, "on_each_pair's_order": {"agree": 1, "disagree": 0}, "mean_difference": -0.35, "mean_absolute_difference_as_percent_of_the_mean_size": 16.9, "mean_absolute_difference_in_changes_between_members_as_percent_of_their_mean_size": 13.3}, "LDA against r²SCAN+rVV10": {"on_each_member's_sign": {"agree": 2, "disagree": 0}, "on_each_pair's_order": {"agree": 1, "disagree": 0}, "mean_difference": -0.345, "mean_absolute_difference_as_percent_of_the_mean_size": 16.7, "mean_absolute_difference_in_changes_between_members_as_percent_of_their_mean_size": 2.5}, "RPBE against r²SCAN+rVV10": {"on_each_member's_sign": {"agree": 2, "disagree": 0}, "on_each_pair's_order": {"agree": 1, "disagree": 0}, "mean_difference": -0.28, "mean_absolute_difference_as_percent_of_the_mean_size": 13.5, "mean_absolute_difference_in_changes_between_members_as_percent_of_their_mean_size": 16.7}, "TASK against r²SCAN+rVV10": {"on_each_member's_sign": {"agree": 2, "disagree": 0}, "on_each_pair's_order": {"agree": 1, "disagree": 0}, "mean_difference": 0.625, "mean_absolute_difference_as_percent_of_the_mean_size": 30.2, "mean_absolute_difference_in_changes_between_members_as_percent_of_their_mean_size": 34.2}}}, {"quantity": "the electron barrier at the top electrode, with the polarisation pointing away from it, with HSE06's band edges, in eV", "methods_and_checks": ["Each is a shorted, periodic stack at 0 K, relaxed in r²SCAN+rVV10 in VASP from one domain, with interfaces that the learned potential PET-MAD proposed. The other methods are single points on that structure. The electrodes are strained onto the film, by amounts and in cells that can differ between members. An alloy is one ordered arrangement. A stack with an electrode of pure Fe, Co or Ni has collinear spin, and any other has no spin, even if it's magnetic. A barrier is the distance from the Fermi level to the film's band edge, extrapolated to its outermost cations along the straight line of the electrostatic potential at its middle's atoms, whose slope is the field. In a polar (001) fluorite that line is fitted with a tail from each face, which falls to 31% a plane, so its field is the one that the middle would have without the faces' distortions. The values with HSE06's edges are r²SCAN+rVV10's, moved by HSE06's shift of the edge in the film's bulk, so for one bulk their changes are r²SCAN+rVV10's own. These ideal interfaces miss our marks against measured ones, which are rough, oxidised and full of defects. Our 52 barriers with HSE06's edges are a mean of 0.6 eV (28%) off, counting three that we couldn't calculate as wholly wrong, and their changes between electrodes 0.47 eV (94%), with 71% of signs right. In GaN the Fermi level always came out too near the valence band, by up to 1.2 eV. In our own tests, HSE06 in the whole stack differed from its edges alone by a mean of 0.15 eV, and by up to 0.7 (25%). An electrode twice as thick moved two stacks' barriers by up to 0.07 eV (3%), and Quantum ESPRESSO matched VASP's PBEsol barriers to a mean of 0.01 eV (under 1%). Faces of nearly the same energy can have very different barriers, and the search can miss a lower one. Between HfO₂, Hf₀.₅Zr₀.₅O₂ and ZrO₂ on one electrode, beyond the usual shift between those films, 30% of the barriers differed by over 0.25 eV (14% of their mean), and the worst by 2.5 eV, which can reverse the change on switching. So such a difference may come from the face that was found, and not from the film or electrode."], "members": [{"member": "AlN", "note": "Its cell has 25 Å², with an electrode strained by up to 3%. It has doubts on a distorted electrode and the k-mesh.", "HSE06's edges on r²SCAN+rVV10's line-up": 3.48}, {"member": "Al₀.₆₇Sc₀.₃₃N", "note": "Its cell has 28 Å², with an electrode strained by up to 2%. It has doubts on the k-mesh.", "HSE06's edges on r²SCAN+rVV10's line-up": 2.35}]}, {"quantity": "the electron barrier at the top electrode, with the polarisation pointing away from it, in eV", "methods_and_checks": ["Each is a shorted, periodic stack at 0 K, relaxed in r²SCAN+rVV10 in VASP from one domain, with interfaces that the learned potential PET-MAD proposed. The other methods are single points on that structure. The electrodes are strained onto the film, by amounts and in cells that can differ between members. An alloy is one ordered arrangement. A stack with an electrode of pure Fe, Co or Ni has collinear spin, and any other has no spin, even if it's magnetic. A barrier is the distance from the Fermi level to the film's band edge, extrapolated to its outermost cations along the straight line of the electrostatic potential at its middle's atoms, whose slope is the field. In a polar (001) fluorite that line is fitted with a tail from each face, which falls to 31% a plane, so its field is the one that the middle would have without the faces' distortions. These ideal interfaces miss our marks against measured ones, which are rough, oxidised and full of defects. Our 52 barriers with HSE06's edges are a mean of 0.6 eV (28%) off, counting three that we couldn't calculate as wholly wrong, and their changes between electrodes 0.47 eV (94%), with 71% of signs right. In GaN the Fermi level always came out too near the valence band, by up to 1.2 eV. In our own tests, HSE06 in the whole stack differed from its edges alone by a mean of 0.15 eV, and by up to 0.7 (25%). An electrode twice as thick moved two stacks' barriers by up to 0.07 eV (3%), and Quantum ESPRESSO matched VASP's PBEsol barriers to a mean of 0.01 eV (under 1%). Faces of nearly the same energy can have very different barriers, and the search can miss a lower one. Between HfO₂, Hf₀.₅Zr₀.₅O₂ and ZrO₂ on one electrode, beyond the usual shift between those films, 30% of the barriers differed by over 0.25 eV (14% of their mean), and the worst by 2.5 eV, which can reverse the change on switching. So such a difference may come from the face that was found, and not from the film or electrode."], "members": [{"member": "AlN", "note": "Its cell has 25 Å², with an electrode strained by up to 3%. It has doubts on a distorted electrode and the k-mesh.", "r²SCAN+rVV10": 3.39, "PBEsol": 2.88, "LDA": 2.99, "RPBE": 2.94, "TASK": 4.3}, {"member": "Al₀.₆₇Sc₀.₃₃N", "note": "Its cell has 28 Å², with an electrode strained by up to 2%. It has doubts on the k-mesh.", "r²SCAN+rVV10": 2.01, "PBEsol": 1.7, "LDA": 1.67, "RPBE": 1.8, "TASK": 2.5}], "agreement": {"margin": 0.05, "all methods": {"on_each_member's_sign": {"agree": 2, "disagree": 0}, "on_each_pair's_order": {"agree": 1, "disagree": 0}}, "PBEsol against r²SCAN+rVV10": {"on_each_member's_sign": {"agree": 2, "disagree": 0}, "on_each_pair's_order": {"agree": 1, "disagree": 0}, "mean_difference": -0.41, "mean_absolute_difference_as_percent_of_the_mean_size": 15.2, "mean_absolute_difference_in_changes_between_members_as_percent_of_their_mean_size": 14.5}, "LDA against r²SCAN+rVV10": {"on_each_member's_sign": {"agree": 2, "disagree": 0}, "on_each_pair's_order": {"agree": 1, "disagree": 0}, "mean_difference": -0.37, "mean_absolute_difference_as_percent_of_the_mean_size": 13.7, "mean_absolute_difference_in_changes_between_members_as_percent_of_their_mean_size": 4.3}, "RPBE against r²SCAN+rVV10": {"on_each_member's_sign": {"agree": 2, "disagree": 0}, "on_each_pair's_order": {"agree": 1, "disagree": 0}, "mean_difference": -0.33, "mean_absolute_difference_as_percent_of_the_mean_size": 12.2, "mean_absolute_difference_in_changes_between_members_as_percent_of_their_mean_size": 17.4}, "TASK against r²SCAN+rVV10": {"on_each_member's_sign": {"agree": 2, "disagree": 0}, "on_each_pair's_order": {"agree": 1, "disagree": 0}, "mean_difference": 0.7, "mean_absolute_difference_as_percent_of_the_mean_size": 25.9, "mean_absolute_difference_in_changes_between_members_as_percent_of_their_mean_size": 30.4}}}, {"quantity": "the upward polarisation in the film's middle, as a share of the bulk's at the same strain, after relaxing from the upward state", "methods_and_checks": ["Each is a shorted, periodic stack at 0 K, relaxed in r²SCAN+rVV10 in VASP from one domain, with interfaces that the learned potential PET-MAD proposed. The other methods are single points on that structure. The electrodes are strained onto the film, by amounts and in cells that can differ between members. An alloy is one ordered arrangement. A stack with an electrode of pure Fe, Co or Ni has collinear spin, and any other has no spin, even if it's magnetic. The barriers' changes on switching also miss our mark. Eight are a mean of 0.7 eV (130%) from measured ones, which is worse than guessing no change. SrRuO₃'s screening length on BaTiO₃ is 2.1 and 3.4 times two measured ones. An electrode twice as thick moved two stacks' changes by 0.05 eV (14 and 10%). Faces of nearly the same energy can have very different barriers, and the search can miss a lower one. Between HfO₂, Hf₀.₅Zr₀.₅O₂ and ZrO₂ on one electrode, beyond the usual shift between those films, 30% of the barriers differed by over 0.25 eV (14% of their mean), and the worst by 2.5 eV, which can reverse the change on switching. So such a difference may come from the face that was found, and not from the film or electrode."], "members": [{"member": "AlN", "note": "Its cell has 25 Å², with an electrode strained by up to 3%. It has doubts on a distorted electrode and the k-mesh.", "r²SCAN+rVV10": 0.98}, {"member": "Al₀.₆₇Sc₀.₃₃N", "note": "Its cell has 28 Å², with an electrode strained by up to 2%. It has doubts on the k-mesh.", "r²SCAN+rVV10": 0.98}]}, {"quantity": "the downward polarisation in the film's middle, as a share of the bulk's at the same strain, after relaxing from the downward state", "methods_and_checks": ["Each is a shorted, periodic stack at 0 K, relaxed in r²SCAN+rVV10 in VASP from one domain, with interfaces that the learned potential PET-MAD proposed. The other methods are single points on that structure. The electrodes are strained onto the film, by amounts and in cells that can differ between members. An alloy is one ordered arrangement. A stack with an electrode of pure Fe, Co or Ni has collinear spin, and any other has no spin, even if it's magnetic. The barriers' changes on switching also miss our mark. Eight are a mean of 0.7 eV (130%) from measured ones, which is worse than guessing no change. SrRuO₃'s screening length on BaTiO₃ is 2.1 and 3.4 times two measured ones. An electrode twice as thick moved two stacks' changes by 0.05 eV (14 and 10%). Faces of nearly the same energy can have very different barriers, and the search can miss a lower one. Between HfO₂, Hf₀.₅Zr₀.₅O₂ and ZrO₂ on one electrode, beyond the usual shift between those films, 30% of the barriers differed by over 0.25 eV (14% of their mean), and the worst by 2.5 eV, which can reverse the change on switching. So such a difference may come from the face that was found, and not from the film or electrode."], "members": [{"member": "AlN", "note": "Its cell has 25 Å², with an electrode strained by up to 3%. It has doubts on a distorted electrode and the k-mesh.", "r²SCAN+rVV10": 1.0}, {"member": "Al₀.₆₇Sc₀.₃₃N", "note": "Its cell has 28 Å², with an electrode strained by up to 2%. It has doubts on the k-mesh.", "r²SCAN+rVV10": 1.01}]}, {"quantity": "the top electrode's electron barrier with the polarisation pointing away from it, less that with it pointing towards it, in eV", "methods_and_checks": ["Each is a shorted, periodic stack at 0 K, relaxed in r²SCAN+rVV10 in VASP from one domain, with interfaces that the learned potential PET-MAD proposed. The other methods are single points on that structure. The electrodes are strained onto the film, by amounts and in cells that can differ between members. An alloy is one ordered arrangement. A stack with an electrode of pure Fe, Co or Ni has collinear spin, and any other has no spin, even if it's magnetic. A barrier is the distance from the Fermi level to the film's band edge, extrapolated to its outermost cations along the straight line of the electrostatic potential at its middle's atoms, whose slope is the field. In a polar (001) fluorite that line is fitted with a tail from each face, which falls to 31% a plane, so its field is the one that the middle would have without the faces' distortions. A cubic electrode on a perovskite starts from one registry in both polarities, and otherwise each polarity has its own lowest interfaces. A change in their bonding can outweigh the imperfect screening, and reverse the sign. The barriers' changes on switching also miss our mark. Eight are a mean of 0.7 eV (130%) from measured ones, which is worse than guessing no change. SrRuO₃'s screening length on BaTiO₃ is 2.1 and 3.4 times two measured ones. An electrode twice as thick moved two stacks' changes by 0.05 eV (14 and 10%). Faces of nearly the same energy can have very different barriers, and the search can miss a lower one. Between HfO₂, Hf₀.₅Zr₀.₅O₂ and ZrO₂ on one electrode, beyond the usual shift between those films, 30% of the barriers differed by over 0.25 eV (14% of their mean), and the worst by 2.5 eV, which can reverse the change on switching. So such a difference may come from the face that was found, and not from the film or electrode."], "members": [{"member": "AlN", "note": "Its cell has 25 Å², with an electrode strained by up to 3%. It has doubts on a distorted electrode and the k-mesh.", "r²SCAN+rVV10": 0.72, "PBEsol": 0.63, "LDA": 0.68, "RPBE": 0.65, "TASK": 0.8}, {"member": "Al₀.₆₇Sc₀.₃₃N", "note": "Its cell has 28 Å², with an electrode strained by up to 2%. It has doubts on the k-mesh.", "r²SCAN+rVV10": 0.55, "PBEsol": 0.5, "LDA": 0.53, "RPBE": 0.51, "TASK": 0.61}], "agreement": {"margin": 0.05, "all methods": {"on_each_member's_sign": {"agree": 2, "disagree": 0}, "on_each_pair's_order": {"agree": 1, "disagree": 0}}, "PBEsol against r²SCAN+rVV10": {"on_each_member's_sign": {"agree": 2, "disagree": 0}, "on_each_pair's_order": {"agree": 1, "disagree": 0}, "mean_difference": -0.07, "mean_absolute_difference_as_percent_of_the_mean_size": 11.0, "mean_absolute_difference_in_changes_between_members_as_percent_of_their_mean_size": 23.5}, "LDA against r²SCAN+rVV10": {"on_each_member's_sign": {"agree": 2, "disagree": 0}, "on_each_pair's_order": {"agree": 1, "disagree": 0}, "mean_difference": -0.03, "mean_absolute_difference_as_percent_of_the_mean_size": 4.7, "mean_absolute_difference_in_changes_between_members_as_percent_of_their_mean_size": 11.8}, "RPBE against r²SCAN+rVV10": {"on_each_member's_sign": {"agree": 2, "disagree": 0}, "on_each_pair's_order": {"agree": 1, "disagree": 0}, "mean_difference": -0.055, "mean_absolute_difference_as_percent_of_the_mean_size": 8.7, "mean_absolute_difference_in_changes_between_members_as_percent_of_their_mean_size": 17.6}, "TASK against r²SCAN+rVV10": {"on_each_member's_sign": {"agree": 2, "disagree": 0}, "on_each_pair's_order": {"agree": 1, "disagree": 0}, "mean_difference": 0.07, "mean_absolute_difference_as_percent_of_the_mean_size": 11.0, "mean_absolute_difference_in_changes_between_members_as_percent_of_their_mean_size": 11.8}}}, {"quantity": "the top electrode's effective screening length, in Å", "methods_and_checks": ["Each is a shorted, periodic stack at 0 K, relaxed in r²SCAN+rVV10 in VASP from one domain, with interfaces that the learned potential PET-MAD proposed. The other methods are single points on that structure. The electrodes are strained onto the film, by amounts and in cells that can differ between members. An alloy is one ordered arrangement. A stack with an electrode of pure Fe, Co or Ni has collinear spin, and any other has no spin, even if it's magnetic. A barrier is the distance from the Fermi level to the film's band edge, extrapolated to its outermost cations along the straight line of the electrostatic potential at its middle's atoms, whose slope is the field. In a polar (001) fluorite that line is fitted with a tail from each face, which falls to 31% a plane, so its field is the one that the middle would have without the faces' distortions. The effective screening length is ε₀ times the barrier's change on switching, over the displacement field's. A cubic electrode on a perovskite starts from one registry in both polarities, and otherwise each polarity has its own lowest interfaces. A change in their bonding can outweigh the imperfect screening, and reverse the sign. The barriers' changes on switching also miss our mark. Eight are a mean of 0.7 eV (130%) from measured ones, which is worse than guessing no change. SrRuO₃'s screening length on BaTiO₃ is 2.1 and 3.4 times two measured ones. An electrode twice as thick moved two stacks' changes by 0.05 eV (14 and 10%). Faces of nearly the same energy can have very different barriers, and the search can miss a lower one. Between HfO₂, Hf₀.₅Zr₀.₅O₂ and ZrO₂ on one electrode, beyond the usual shift between those films, 30% of the barriers differed by over 0.25 eV (14% of their mean), and the worst by 2.5 eV, which can reverse the change on switching. So such a difference may come from the face that was found, and not from the film or electrode."], "members": [{"member": "AlN", "note": "Its cell has 25 Å², with an electrode strained by up to 3%. It has doubts on a distorted electrode and the k-mesh.", "r²SCAN+rVV10": 0.024}, {"member": "Al₀.₆₇Sc₀.₃₃N", "note": "Its cell has 28 Å², with an electrode strained by up to 2%. It has doubts on the k-mesh.", "r²SCAN+rVV10": 0.023}]}, {"quantity": "the built-in voltage, as the top's electron barrier less the bottom's at no displacement field, in V", "methods_and_checks": ["Each is a shorted, periodic stack at 0 K, relaxed in r²SCAN+rVV10 in VASP from one domain, with interfaces that the learned potential PET-MAD proposed. The other methods are single points on that structure. The electrodes are strained onto the film, by amounts and in cells that can differ between members. An alloy is one ordered arrangement. A stack with an electrode of pure Fe, Co or Ni has collinear spin, and any other has no spin, even if it's magnetic. A barrier is the distance from the Fermi level to the film's band edge, extrapolated to its outermost cations along the straight line of the electrostatic potential at its middle's atoms, whose slope is the field. In a polar (001) fluorite that line is fitted with a tail from each face, which falls to 31% a plane, so its field is the one that the middle would have without the faces' distortions. The four built-in voltages that we checked against measurements were a mean of 1.3 V (about 190%) off, and two had the wrong sign. Faces of nearly the same energy can have very different barriers, and the search can miss a lower one. Between HfO₂, Hf₀.₅Zr₀.₅O₂ and ZrO₂ on one electrode, beyond the usual shift between those films, 30% of the barriers differed by over 0.25 eV (14% of their mean), and the worst by 2.5 eV, which can reverse the change on switching. So such a difference may come from the face that was found, and not from the film or electrode."], "members": [{"member": "AlN", "note": "Its cell has 25 Å², with an electrode strained by up to 3%. It has doubts on a distorted electrode and the k-mesh.", "r²SCAN+rVV10": -0.47, "PBEsol": -0.42, "LDA": -0.43, "RPBE": -0.43, "TASK": -0.52}, {"member": "Al₀.₆₇Sc₀.₃₃N", "note": "Its cell has 28 Å², with an electrode strained by up to 2%. It has doubts on the k-mesh.", "r²SCAN+rVV10": -0.27, "PBEsol": -0.23, "LDA": -0.23, "RPBE": -0.24, "TASK": -0.31}], "agreement": {"margin": 0.05, "all methods": {"on_each_member's_sign": {"agree": 2, "disagree": 0}, "on_each_pair's_order": {"agree": 1, "disagree": 0}}, "PBEsol against r²SCAN+rVV10": {"on_each_member's_sign": {"agree": 2, "disagree": 0}, "on_each_pair's_order": {"agree": 1, "disagree": 0}, "mean_difference": 0.045, "mean_absolute_difference_as_percent_of_the_mean_size": 12.2, "mean_absolute_difference_in_changes_between_members_as_percent_of_their_mean_size": 5.0}, "LDA against r²SCAN+rVV10": {"on_each_member's_sign": {"agree": 2, "disagree": 0}, "on_each_pair's_order": {"agree": 1, "disagree": 0}, "mean_difference": 0.04, "mean_absolute_difference_as_percent_of_the_mean_size": 10.8, "mean_absolute_difference_in_changes_between_members_as_percent_of_their_mean_size": 0.0}, "RPBE against r²SCAN+rVV10": {"on_each_member's_sign": {"agree": 2, "disagree": 0}, "on_each_pair's_order": {"agree": 1, "disagree": 0}, "mean_difference": 0.035, "mean_absolute_difference_as_percent_of_the_mean_size": 9.5, "mean_absolute_difference_in_changes_between_members_as_percent_of_their_mean_size": 5.0}, "TASK against r²SCAN+rVV10": {"on_each_member's_sign": {"agree": 2, "disagree": 0}, "on_each_pair's_order": {"agree": 1, "disagree": 0}, "mean_difference": -0.045, "mean_absolute_difference_as_percent_of_the_mean_size": 12.2, "mean_absolute_difference_in_changes_between_members_as_percent_of_their_mean_size": 5.0}}}, {"quantity": "the energy polarised upwards less downwards, in J/m²", "methods_and_checks": ["Each is a shorted, periodic stack at 0 K, relaxed in r²SCAN+rVV10 in VASP from one domain, with interfaces that the learned potential PET-MAD proposed. The other methods are single points on that structure. The electrodes are strained onto the film, by amounts and in cells that can differ between members. An alloy is one ordered arrangement. A stack with an electrode of pure Fe, Co or Ni has collinear spin, and any other has no spin, even if it's magnetic. These energies have no measured values to be checked against. Faces of nearly the same energy can have very different barriers, and the search can miss a lower one. Between HfO₂, Hf₀.₅Zr₀.₅O₂ and ZrO₂ on one electrode, beyond the usual shift between those films, 30% of the barriers differed by over 0.25 eV (14% of their mean), and the worst by 2.5 eV, which can reverse the change on switching. So such a difference may come from the face that was found, and not from the film or electrode."], "members": [{"member": "AlN", "note": "Its cell has 25 Å², with an electrode strained by up to 3%. It has doubts on a distorted electrode and the k-mesh.", "r²SCAN+rVV10": 0.27, "PBEsol": 0.18, "LDA": 0.16, "RPBE": 0.36}, {"member": "Al₀.₆₇Sc₀.₃₃N", "note": "Its cell has 28 Å², with an electrode strained by up to 2%. It has doubts on the k-mesh.", "r²SCAN+rVV10": 0.0, "PBEsol": -0.04, "LDA": -0.07, "RPBE": 0.1}], "agreement": {"margin": 0.03, "all methods": {"on_each_member's_sign": {"agree": 1, "disagree": 1}, "on_each_pair's_order": {"agree": 1, "disagree": 0}}, "PBEsol against r²SCAN+rVV10": {"on_each_member's_sign": {"agree": 1, "disagree": 0, "too_close_to_tell": 1}, "on_each_pair's_order": {"agree": 1, "disagree": 0}, "mean_difference": -0.065, "mean_absolute_difference_as_percent_of_the_mean_size": 48.1, "mean_absolute_difference_in_changes_between_members_as_percent_of_their_mean_size": 18.5}, "LDA against r²SCAN+rVV10": {"on_each_member's_sign": {"agree": 1, "disagree": 0, "too_close_to_tell": 1}, "on_each_pair's_order": {"agree": 1, "disagree": 0}, "mean_difference": -0.09, "mean_absolute_difference_as_percent_of_the_mean_size": 66.7, "mean_absolute_difference_in_changes_between_members_as_percent_of_their_mean_size": 14.8}, "RPBE against r²SCAN+rVV10": {"on_each_member's_sign": {"agree": 1, "disagree": 0, "too_close_to_tell": 1}, "on_each_pair's_order": {"agree": 1, "disagree": 0}, "mean_difference": 0.095, "mean_absolute_difference_as_percent_of_the_mean_size": 70.4, "mean_absolute_difference_in_changes_between_members_as_percent_of_their_mean_size": 3.7}}}, {"quantity": "the energy of the change, with the film polarised upwards, in eV for each atom or OH added, removed or replaced, against the gases' molecules", "methods_and_checks": ["Each is a shorted, periodic stack at 0 K, relaxed in r²SCAN+rVV10 in VASP from one domain, with interfaces that the learned potential PET-MAD proposed. The other methods are single points on that structure. The electrodes are strained onto the film, by amounts and in cells that can differ between members. An alloy is one ordered arrangement. A stack with an electrode of pure Fe, Co or Ni has collinear spin, and any other has no spin, even if it's magnetic. These energies have no measured values to be checked against. Faces of nearly the same energy can have very different barriers, and the search can miss a lower one. Between HfO₂, Hf₀.₅Zr₀.₅O₂ and ZrO₂ on one electrode, beyond the usual shift between those films, 30% of the barriers differed by over 0.25 eV (14% of their mean), and the worst by 2.5 eV, which can reverse the change on switching. So such a difference may come from the face that was found, and not from the film or electrode."], "members": [{"member": "AlN", "note": "Its cell has 25 Å², with an electrode strained by up to 3%. It has doubts on a distorted electrode and the k-mesh.", "r²SCAN+rVV10": -3.21, "PBEsol": -3.15, "LDA": -3.23, "RPBE": -3.11}, {"member": "Al₀.₆₇Sc₀.₃₃N", "note": "Its cell has 28 Å², with an electrode strained by up to 2%. It has doubts on the k-mesh.", "r²SCAN+rVV10": -3.61, "PBEsol": -3.49, "LDA": -3.6, "RPBE": -3.45}], "agreement": {"margin": 0.05, "all methods": {"on_each_member's_sign": {"agree": 2, "disagree": 0}, "on_each_pair's_order": {"agree": 1, "disagree": 0}}, "PBEsol against r²SCAN+rVV10": {"on_each_member's_sign": {"agree": 2, "disagree": 0}, "on_each_pair's_order": {"agree": 1, "disagree": 0}, "mean_difference": 0.09, "mean_absolute_difference_as_percent_of_the_mean_size": 2.6, "mean_absolute_difference_in_changes_between_members_as_percent_of_their_mean_size": 15.0}, "LDA against r²SCAN+rVV10": {"on_each_member's_sign": {"agree": 2, "disagree": 0}, "on_each_pair's_order": {"agree": 1, "disagree": 0}, "mean_difference": -0.005, "mean_absolute_difference_as_percent_of_the_mean_size": 0.4, "mean_absolute_difference_in_changes_between_members_as_percent_of_their_mean_size": 7.5}, "RPBE against r²SCAN+rVV10": {"on_each_member's_sign": {"agree": 2, "disagree": 0}, "on_each_pair's_order": {"agree": 1, "disagree": 0}, "mean_difference": 0.13, "mean_absolute_difference_as_percent_of_the_mean_size": 3.8, "mean_absolute_difference_in_changes_between_members_as_percent_of_their_mean_size": 15.0}}}, {"quantity": "the energy of the change, with the film polarised downwards, in eV for each atom or OH added, removed or replaced, against the gases' molecules", "methods_and_checks": ["Each is a shorted, periodic stack at 0 K, relaxed in r²SCAN+rVV10 in VASP from one domain, with interfaces that the learned potential PET-MAD proposed. The other methods are single points on that structure. The electrodes are strained onto the film, by amounts and in cells that can differ between members. An alloy is one ordered arrangement. A stack with an electrode of pure Fe, Co or Ni has collinear spin, and any other has no spin, even if it's magnetic. These energies have no measured values to be checked against. Faces of nearly the same energy can have very different barriers, and the search can miss a lower one. Between HfO₂, Hf₀.₅Zr₀.₅O₂ and ZrO₂ on one electrode, beyond the usual shift between those films, 30% of the barriers differed by over 0.25 eV (14% of their mean), and the worst by 2.5 eV, which can reverse the change on switching. So such a difference may come from the face that was found, and not from the film or electrode."], "members": [{"member": "AlN", "note": "Its cell has 25 Å², with an electrode strained by up to 3%. It has doubts on a distorted electrode and the k-mesh.", "r²SCAN+rVV10": -3.64, "PBEsol": -3.43, "LDA": -3.48, "RPBE": -3.67}, {"member": "Al₀.₆₇Sc₀.₃₃N", "note": "Its cell has 28 Å², with an electrode strained by up to 2%. It has doubts on the k-mesh.", "r²SCAN+rVV10": -3.62, "PBEsol": -3.42, "LDA": -3.48, "RPBE": -3.62}], "agreement": {"margin": 0.05, "all methods": {"on_each_member's_sign": {"agree": 2, "disagree": 0}, "on_each_pair's_order": {"agree": 0, "disagree": 0, "too_close_to_tell": 1}}, "PBEsol against r²SCAN+rVV10": {"on_each_member's_sign": {"agree": 2, "disagree": 0}, "on_each_pair's_order": {"agree": 0, "disagree": 0, "too_close_to_tell": 1}, "mean_difference": 0.205, "mean_absolute_difference_as_percent_of_the_mean_size": 5.6, "mean_absolute_difference_in_changes_between_members_as_percent_of_their_mean_size": null}, "LDA against r²SCAN+rVV10": {"on_each_member's_sign": {"agree": 2, "disagree": 0}, "on_each_pair's_order": {"agree": 0, "disagree": 0, "too_close_to_tell": 1}, "mean_difference": 0.15, "mean_absolute_difference_as_percent_of_the_mean_size": 4.1, "mean_absolute_difference_in_changes_between_members_as_percent_of_their_mean_size": null}, "RPBE against r²SCAN+rVV10": {"on_each_member's_sign": {"agree": 2, "disagree": 0}, "on_each_pair's_order": {"agree": 0, "disagree": 0, "too_close_to_tell": 1}, "mean_difference": -0.015, "mean_absolute_difference_as_percent_of_the_mean_size": 0.4, "mean_absolute_difference_in_changes_between_members_as_percent_of_their_mean_size": null}}}]}